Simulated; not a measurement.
{"formula": "BaGa2Se4", "space_group": "Cccm", "property": "electronic permittivity and Born charges", "method": {"name": "HSE06 perturbation theory, with the ions held, on the structure from r²SCAN+rVV10", "program": "dft", "known_error": "In our tests of HSE06 on 19 crystals without moments, the electronic permittivity was typically 2% from the measured one, and at worst 35% too low."}, "notes": ["The indices and the reflectance, at normal incidence, hold well below the gap and above the vibrations, and the polarisability is by Clausius and Mossotti's relation. A single permittivity is a mean over directions, and the single index and the reflectance follow from the mean electronic permittivity. The principal indices are listed lowest first, and the birefringence is their spread.", "Tensors have x along a and y in the plane of a and b, and a Born tensor is that of the atom at its site's listed position, with a row for each direction of the field. An element's sites are numbered in the structure's order.", "The structure's stability wasn't tested in HSE06.", "The remaining notes are on the crystal's structure and ground state.", "The gap in r²SCAN+rVV10 is typically 20 to 30% too narrow, by our tests."], "caution": "Some of these results are doubtful; see the notes after them.", "values": {"electronic_permittivity": 5.36, "refractive_index": 2.31, "principal_refractive_indices": [2.229, 2.232, 2.473], "birefringence": 0.244, "reflectance_below_the_gap": 0.157, "electronic_polarisability_Å3_per_formula_unit": 28.3, "electronic_permittivity_tensor": [[6.12, 0, 0], [0, 4.97, 0], [0, 0, 4.98]], "born_charges_e": [{"site": "Ba", "mean": 2.69, "tensor": [[1.97, 0, 0], [0, 3.03, 0], [0, 0, 3.07]]}, {"site": "Ga", "mean": 2.5, "tensor": [[3.62, -0.27, 0], [-0.01, 1.96, 0], [0, 0, 1.93]]}, {"site": "Se1", "mean": -1.92, "tensor": [[-2.31, -0.36, 0], [-0.34, -1.46, 0], [0, 0, -2.0]]}, {"site": "Se2", "mean": -1.92, "tensor": [[-2.3, 0.28, 0], [0.26, -2.02, 0], [0, 0, -1.46]]}]}, "structure": {"cell": {"a": 6.269, "b": 11.282, "c": 11.337}, "sites": [["Ba", "4a", 0, 0, 0.25], ["Ga", "8l", 0.0007, 0.2576, 0], ["Se", "8k", 0.25, 0.25, 0.1629], ["Se", "8l", 0.2401, 0.9132, 0]], "relaxed_in": "r²SCAN+rVV10", "starting_structure": "a calculated one from the Materials Project"}, "ground_state": {"method": "r²SCAN+rVV10", "program": "dft", "energy_above_hull_meV_per_atom": 0, "magnetic_order": "none"}, "notes_on_the_results": {"notes": ["The field's k-mesh was a little too coarse. So HSE06's response is corrected by two thirds of the change that r²SCAN shows from that mesh to a converged one, since HSE06's electronic permittivity changed by about that share in our tests. Uncorrected, the mean electronic permittivity is 5.25."]}, "run_times": {"this_property": ["HSE06 single point (14 atoms, 18 k-points): 55 s on 16 vCPUs (AMD EPYC).", "HSE06 DFPT permittivity and Born charges with their ground state (14 atoms, 18 k-points): 10 min on 32 vCPUs (AMD EPYC).", "r²SCAN DFPT permittivity and Born charges with their ground state, 2 runs (14 atoms): 87 s (18 k-points) and 4.5 min (48 k-points, 256-point k-mesh for the field's response in a reduced basis) on 16 vCPUs (AMD EPYC).", "Together these used 7.3 vCPU-hours."]}}